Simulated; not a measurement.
{"material": "amorphous W₇₈Al₂₂", "family": "amorphous metals", "design": {"base": "W", "second": "Al", "second_percent": 22, "third": null, "third_percent": 0, "fourth": null, "fourth_percent": 0}, "nominal_atomic_percent": {"Al": 22.0, "W": 78.0}, "method": "The learned potential PET-MAD-S 1.6 cooled 6 melts of about 100 atoms (starting temperature 3300 to 3400 K) at 37 to 340 K/ps, with its pressure corrected to DFT's, to 45% of their starting temperature, and then to 300 K in a few ps. r²SCAN then relaxed each glass's atoms and volume at 0 K. So fast a quench leaves more disorder than a real glass has, and the composition may really crystallise or unmix. VASP then calculated the cells in r²SCAN at one k-point, without spin. A cell counts as relaxed if no force is over 0.15 eV/Å. For the moduli, our DFT code relaxed the atoms of each cell further, to a tolerance of 0.01 eV/Å, in r²SCAN at one k-point, at VASP's volume and with spin treated as in VASP. In the cells that gave moduli, no atom moved by more than 0.03 Å. Our DFT code then relaxed the atoms again under each of six strains, at ±1%. A cell gives no moduli if an atom then moves by over 0.15 Å. The cells that stay elastic may be stiffer than the others. A standard error from two or three cells can be far too small. One k-point is coarse for a metal, so a finer mesh could move the moduli either way. The moduli are Voigt's averages, an upper bound. Neighbours are counted within the mean of their solid-angle shells, and their means are over the atoms. The mean bond length averages each kind of bond's median. The formation energy is from the elements' crystals and molecules, whose runs had their own cutoff and k-meshes, with no correction.", "check_against_measurements": {"summary": "Against measurements on amorphous metals, this method's mean error, and its root-mean-square error in a change, were: density 3% high and 9% (31 cases); Young's modulus 9% low and 17% (58 cases, and 2 with no value). Over amorphous materials of all sorts, they were 1% high and 2% for 50 bond lengths, and 1% high and 13% for 53 coordination numbers. No formation energy or thermal conductivity was compared. Magnetisations were compared almost only for alloys rich in Fe, Co and Ni. The spins start parallel, so a dilute alloy can keep a moment here and really be no ferromagnet, as Co₄₅Y₅₅ did, with 0.12 T. Moduli for which DFT relaxed the atoms under strain, as here, weren't compared with measurements. In those that were, a learned potential proposed how the atoms shift, which relaxes them less fully, and so gives stiffer values. So this record's method is probably further below measured moduli, on average, than that comparison shows.", "properties": {"density": {"bar": "missed, with an error in a change of 9%, against a bar of 5.5% and 80% for predicting no change", "least_change_taken_as_resolved": "10%"}, "Young's modulus": {"bar": "unchecked", "least_change_taken_as_resolved": "22%"}}}, "caution": "Some of these results are doubtful; see the notes after them.", "density_g_per_cm3": {"mean": 15.457, "standard_error": 0.018, "cells": 5}, "youngs_modulus_gpa": {"mean": 194.876, "standard_error": 2.369, "cells": 3}, "mean_coordination": {"mean": 12.648, "standard_error": 0.019, "cells": 5}, "mean_bond_length_angstrom": {"mean": 2.85, "standard_error": 0.005, "cells": 5}, "formation_energy_ev_per_atom": {"mean": 0.277, "standard_error": 0.002, "cells": 5}, "reuss_lower_bound_on_youngs_modulus_gpa": 189.729, "neighbours": {"Al": {"Al": {"number": 2.127, "median_distance_angstrom": 2.787}, "W": {"number": 9.818, "median_distance_angstrom": 2.788}}, "W": {"Al": {"number": 2.769, "median_distance_angstrom": 2.788}, "W": {"number": 10.077, "median_distance_angstrom": 2.888}}}, "notes_on_the_results": {"remarks": ["4 of the 6 melts showed Bragg peaks at first, and ended amorphous only when cooled again, faster.", "1 of the 6 melts ended with crystallites or stacked layers, and is left out.", "Cell 2 gave no elastic constants. An atom moved by over 0.15 Å under a strain of 1%, which doesn't count as elastic.", "Cell 6 gave no elastic constants. An atom moved by over 0.15 Å under a strain of 1%, which doesn't count as elastic."]}, "run_times": ["tight r²SCAN relaxation in our DFT code, 5 runs (100 atoms): 20 to 39 s each on 16 vCPUs (AMD EPYC).", "r²SCAN relaxations in our DFT code at a strain of each sign, 21 runs (100 atoms): 34 to 241 s each on 16 vCPUs (AMD EPYC, Intel Xeon)."]}